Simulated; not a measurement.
{"formula": "Ti3Ni3PdAs4", "space_group": "Pm", "property": "band gap", "method": {"name": "HSE06, without phonons or spin–orbit coupling", "program": "dft", "known_error": "In our tests HSE06 closed several narrow gaps, of up to 0.3 eV, and an optical one of 0.75 eV. A zero can also be false where the real crystal has a lower symmetry."}, "structure": {"cell": {"a": 6.24, "b": 3.721, "c": 7.105, "beta": 90.56}, "sites": [["Ti", "1a", 0, 0, 0], ["Ti", "1a", 0.4947, 0, 0.8619], ["Ti", "1b", 0.5643, 0.5, 0.4846], ["Ni", "1a", 0.4159, 0, 0.2295], ["Ni", "1a", 0.8832, 0, 0.6182], ["Ni", "1b", 0.6634, 0.5, 0.1176], ["Pd", "1b", 0.1762, 0.5, 0.735], ["As", "1a", 0.2763, 0, 0.53], ["As", "1a", 0.798, 0, 0.3002], ["As", "1b", 0.2774, 0.5, 0.079], ["As", "1b", 0.7768, 0.5, 0.8029]], "relaxed_in": "r²SCAN", "starting_structure": "a calculated one from the Open Quantum Materials Database"}, "values": {"band_gap_eV": 0.0}, "ground_state": {"method": "r²SCAN", "program": "dft", "energy_above_hull_meV_per_atom": 12, "band_gap_eV": 0.0, "magnetic_order": "none"}, "notes_on_the_results": {"notes": ["The valence and conduction bands overlap, by at least 0.44 eV."]}, "run_times": {"this_property": ["HSE06 single point with band energies (11 atoms, 105 k-points, bands at 15 k-points): 72 s on 16 vCPUs (Intel Xeon)."]}}